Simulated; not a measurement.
{"formula": "Ba3PbV4O14", "space_group": "P-1", "property": "refractive index and optical absorption", "method": {"name": "r²SCAN by independent particles, moved to HSE06's gap, without excitons, local fields, phonons or spin–orbit coupling", "program": "dft", "known_error": "In our tests on 54 crystals with direct gaps over 1.2 eV, it missed the refractive index measured below the gap by 3% on average, while Abbe numbers were about a quarter too high, and absorption near the edge was often only half the measured."}, "notes": ["If p, d or f levels of Pb form a band edge, spin–orbit coupling mixes them, which can brighten a weak or forbidden transition, though not one that parity forbids, and can shrink the spread between polarisations.", "The onsets share the error of HSE06's gap. In our tests on 35 oxides of early transition metals to which it gave over 4 eV, HSE06's gap was always wider than the measured one, mostly an edge of absorption, by 1.0 eV on average.", "Coordinates of k are in the reciprocal axes of the conventional cell.", "The remaining notes are on the crystal's structure and ground state.", "In our tests on thirteen oxides of pentavalent V, the gap in r²SCAN was from 13% narrower than the measured one to 30% wider, and more often wider."], "caution": "Some of these results are doubtful; see the notes after them.", "values": {"refractive_index_at_long_wavelengths": 2.0, "electronic_permittivity": 3.99, "refractive_index_at_589_nm": 2.05, "refractive_index_at_589_nm_by_polarisation": {"at 40° from c": 2.01, "at 39° from b": 2.05, "at 51° from c": 2.09}, "birefringence_at_long_wavelengths": 0.067, "birefringence_at_589_nm": 0.078, "abbe_number": 25, "onset_of_direct_absorption_at_1_per_μm_eV": 4.41, "onset_above_band_gap_eV": 0.01, "onset_of_direct_absorption_at_10_per_μm_eV": 4.81, "direct_absorption_at_589_nm_per_μm": 0, "efficiency_of_an_ideal_solar_cell_0.5_μm_thick_by_direct_absorption_percent": 0.0}, "structure": {"cell": {"a": 7.348, "b": 7.343, "c": 13.348, "alpha": 99.24, "beta": 93.84, "gamma": 92.12}, "sites": [["Ba", "2i", 0.0798, 0.3336, 0.3403], ["Ba", "2i", 0.2251, 0.76, 0.1593], ["Ba", "2i", 0.3449, 0.3016, 0.6387], ["Pb", "2i", 0.3425, 0.8963, 0.8716], ["V", "2i", 0.1529, 0.815, 0.421], ["V", "2i", 0.182, 0.2105, 0.0847], ["V", "2i", 0.2361, 0.4251, 0.8921], ["V", "2i", 0.4339, 0.8182, 0.6187], ["O", "2i", 0.0125, 0.1133, 0.1401], ["O", "2i", 0.014, 0.3199, 0.5423], ["O", "2i", 0.0605, 0.9555, 0.3476], ["O", "2i", 0.092, 0.4384, 0.7913], ["O", "2i", 0.1036, 0.3038, 0.9732], ["O", "2i", 0.286, 0.3746, 0.1706], ["O", "2i", 0.2817, 0.6688, 0.3484], ["O", "2i", 0.2974, 0.6808, 0.6761], ["O", "2i", 0.2972, 0.9316, 0.5308], ["O", "2i", 0.3099, 0.6396, 0.9527], ["O", "2i", 0.3349, 0.0419, 0.0517], ["O", "2i", 0.4061, 0.3056, 0.4403], ["O", "2i", 0.4079, 0.2999, 0.8476], ["O", "2i", 0.4731, 0.0123, 0.2906]], "relaxed_in": "r²SCAN", "starting_structure": "a calculated one from the Materials Project"}, "ground_state": {"method": "r²SCAN", "program": "dft", "energy_above_hull_meV_per_atom": 0, "magnetic_order": "none"}, "notes_on_the_results": {"notes": ["Every transition is moved up by 0.98 eV, which makes the least direct gap 4.41 eV, as in HSE06. That is also its band gap, to within 0.02 eV.", "The transition across r²SCAN's least direct gap, at a point near k = (−0.38, 0.14, 0.37), is weak: its Kane energy 2|p|²/m is 0.52 eV, as a mean over polarisations. The first transition at that point whose mean Kane energy is 1 eV or more lies 1.14 eV higher.", "Some polarisation reaches 1 per μm at 4.41 eV, and at 4.72 eV all of them do, a spread of 0.31 eV. The first polarisation lies at 41° from b and the last at 39° from c, 80° apart.", "Up to 11 eV, the mean ε₂, smoothed by 0.1 eV, has peaks of 4.8 at 5.8 eV and 5.8 at 8.2 eV.", "Spin–orbit coupling, which is left out, narrows the least direct gap by 0.11 eV, and may move the onsets by as much."]}, "run_times": {"this_property": ["HSE06 single point with band energies (44 atoms, 8 k-points, bands at 7 k-points): 38 s on 32 vCPUs (AMD EPYC).", "r²SCAN single point with independent-particle optics (44 atoms, 32 k-points, 16-point k-mesh for the optics, 394 bands, k·p interpolation between the k-points): 1.8 min on 16 vCPUs (AMD EPYC).", "r²SCAN single point with independent-particle optics (44 atoms, 32 k-points, 1 k-point for the optics, 142 empty bands): 53 s on 16 vCPUs (AMD EPYC).", "Together these used 63 vCPU-minutes."]}}